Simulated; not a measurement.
{"formula": "RuPd2Pt8", "space_group": "C2/m", "property": "Bader charges", "method": {"name": "r²SCAN, with Bader's analysis of the density", "program": "our DFT code", "known_error": "In our tests on over 100 crystals, our DFT code's and VASP's mean charges of an element differed by 0.01 e in the median, and by about 0.3 e at most, in perchlorates, where our DFT code's match a calculation with all the electrons."}, "notes": ["A Bader charge is not an oxidation state: in a salt it's usually smaller, and in an alloy it also counts how the atoms share the space.", "Our own script averages the atoms' charges, and gives any maximum of the density on a bond between two like atoms of a non-metal or metalloid to those atoms.", "Electrons between the atoms, as in an electride, count as an atom's unless the density has a maximum there.", "The values leave out spin–orbit coupling.", "The remaining notes are on the crystal's structure and ground state.", "The magnetic orders were compared without spin–orbit coupling, which is strong on Ru, and can change which is lowest.", "r²SCAN can give a metal moments that are too large, or that the real one lacks, and can choose the wrong order."], "structure": {"cell": {"a": 14.176, "b": 3.919, "c": 6.217, "beta": 105.24}, "sites": [["Ru", "2a", 0, 0, 0], ["Pd", "4i", 0.2746, 0, 0.3668], ["Pt", "4i", 0.0899, 0, 0.4451], ["Pt", "4i", 0.1807, 0, 0.9099], ["Pt", "4i", 0.3657, 0, 0.824], ["Pt", "4i", 0.4549, 0, 0.2713]], "relaxed_in": "r²SCAN", "starting_structure": "a calculated one from the Alexandria database"}, "values": {"mean_charges_e": {"Ru": 0.62, "Pd": 0.13, "Pt": -0.11}, "mean_basin_volumes_Å3": {"Ru": 12.9, "Pd": 13.9, "Pt": 15.7}}, "ground_state": {"method": "r²SCAN", "program": "our DFT code", "energy_above_hull_meV_per_atom": 11, "magnetic_order": "ferromagnetic"}, "run_times": {"this_property": ["Our DFT code, r²SCAN single point with Bader charges (11 atoms, 640 k-points, spin-polarised): 2.3 min on 16 vCPUs (Intel Xeon)."]}}